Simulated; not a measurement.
{"formula": "SrNiC2", "space_group": "Amm2", "property": "piezoelectric response", "method": {"name": "r²SCAN, from the Berry phases and stresses of strained cells, the Born charges and the vibrations at Γ, at 0 K", "program": "dft", "known_error": "In our tests of r²SCAN on three crystals like wurtzite, d₃₃ was 2 to 20% from the measured one, and a soft crystal's coefficients, or those whose electrons' and atoms' parts largely cancel, can be much further off."}, "notes": ["The coefficients are the independent ones of one domain, in Voigt's notation, with x along a and y in the plane of a and b. e is for a held strain, and d for a free crystal. Both change sign in the inverted crystal.", "The remaining notes are on the crystal's structure and ground state.", "In an intermetallic compound, boride, carbide or silicide of a transition metal, the gap in r²SCAN can be too wide as well as too narrow."], "structure": {"cell": {"a": 4.01, "b": 4.573, "c": 6.119}, "sites": [["Sr", "2a", 0, 0, 0], ["Ni", "2b", 0.5, 0, 0.3805], ["C", "4e", 0.5, 0.1452, 0.6871]], "relaxed_in": "r²SCAN", "starting_structure": "a calculated one from the Alexandria database"}, "values": {"largest_longitudinal_e_C_per_m2": 0.21, "largest_longitudinal_d_pC_per_N": 2.4, "largest_shear_d_pC_per_N": 3.8, "size_of_hydrostatic_d_pC_per_N": 2.7, "largest_longitudinal_g_mV_m_per_N": 14.9, "largest_thickness_coupling_k2_percent": 0.1, "largest_shear_thickness_coupling_k2_percent": 0.7, "largest_clamped_film_e31f_C_per_m2": 0.73, "largest_harvesting_figure_GPa": 3.4, "e_C_per_m2": {"e15": -0.09, "e24": -0.12, "e31": 0.36, "e32": 0.66, "e33": -0.21}, "d_pC_per_N": {"d15": -1.6, "d24": -1.1, "d31": 2.4, "d32": 2.7, "d33": -2.4}, "elastic_constants_GPa": {"C11": 152, "C12": 46.0, "C13": 52.9, "C22": 272, "C23": 78.6, "C33": 229, "C44": 113, "C55": 54.8, "C66": 52.0}}, "ground_state": {"method": "r²SCAN", "program": "dft", "energy_above_hull_meV_per_atom": 0, "magnetic_order": "none"}, "notes_on_the_results": {"notes": ["The longitudinal e is largest in size along c, at −0.21 C/m². Of that, 0.00 comes from the electrons with the atoms held, and −0.21 from the atoms' shifts, to which the vibration at 458 cm⁻¹ (78% C and 22% Ni, by kinetic energy) gives −0.13.", "A plate's most nearly longitudinal thickness vibration has a coupling k² of up to 0.1%, with the plate's normal along c. Along it, the static permittivity with the cell held is 17.7, and the stiffness against stretching is 229 GPa. A shear thickness vibration's k² is up to 0.7%, with the normal along (x, y, z) = (0.00, 0.64, 0.77). Its motion is along (x, y, z) = (0.00, 0.71, −0.70), with an e of 0.31 C/m² in size and a stiffness at zero field of 85.5 GPa. The static permittivity along that normal is 17.1.", "In a film that its substrate holds in the plane, the transverse coefficient e₃₁,f, which is the charge on its faces for a stretch in the plane, is up to 0.73 C/m² in size, with the film's normal along c. With that normal, e₃₁,f is +0.73 C/m² for a stretch along (x, y, z) = (0.00, 1.00, 0.00), against +0.40 for one across that. Of the +0.73, +0.13 comes from the electrons with the atoms held, and +0.60 from the atoms' shifts, to which the vibration at 163 cm⁻¹ (48% Sr and 44% Ni, by kinetic energy) gives +0.36. The harvesting figure e₃₁,f²/ε is up to 3.4 GPa, with the normal along c, where the film's relative permittivity is 17.7.", "In size, the largest longitudinal d is 2.4 pC/N, along c. The largest voltage coefficient g of a plate with electrodes on its faces, which is d over the free crystal's permittivity, both along its normal, is 14.9 mV m/N, along c. The largest shear coefficient of any cut is 3.8 pC/N in size, with the field along (x, y, z) = (0.00, 0.62, 0.79), and the shear in a plane that contains the field. The hydrostatic coefficient, which is the polarisation that an equal pressure on all sides gives, is 2.7 pC/N in size. For a field along the polar axis, in whichever sense gives the larger result, the least of the three principal strain coefficients is −2.4 pC/N."]}, "run_times": {"this_property": ["r²SCAN DFPT Γ-point phonons, permittivity and Born charges with their ground state (4 atoms, 640 k-points, further k-points of its own for the field's response): 45 s on 16 vCPUs (Intel Xeon).", "r²SCAN single point with Berry-phase polarisation, 7 runs (4 atoms, 1,584 k-points): 16 to 69 s each on 4 vCPUs (Intel Xeon), summing to 3.3 min.", "Together these used 25 vCPU-minutes."]}}